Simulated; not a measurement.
{"formula": "BiCrBO5", "space_group": "C2/c", "property": "magnetic ground state among collinear orders", "method": {"name": "r²SCAN+U (U = 1 eV on Cr)", "program": "dft", "known_error": "On oxides and halides with a U in our tests, it told rightly whether a magnet has a net moment or is an antiferromagnet in 158 of 184, missed measured ordered moments by 0.3 μB on average, and gave an order to 10 of 11 that really have none. Its competing phases and elements may have used any of our builds. Put on one zero, their energies agreed within 0.13 meV per atom in nine of ten, but about one magnetic run in fifty ended in another state."}, "notes": ["The moments are spins alone, and a site's is that within a sphere whose radius is about 0.4 of its atom's shortest bond.", "A label such as O1 counts that element's sites, in the structure's order.", "The values with spin–orbit coupling rest on a further run, with no atom moved and the spins started along c. All the others leave it out.", "The polarisation is averaged over about 0.1 eV."], "caution": "Some of these results are doubtful; see the notes after them.", "structure": {"cell": {"a": 6.327, "b": 8.42, "c": 6.712, "beta": 112.48}, "sites": [["Bi", "4e", 0, 0.3434, 0.25], ["Cr", "4a", 0, 0, 0], ["B", "4e", 0, 0.6847, 0.25], ["O", "4e", 0, 0.0704, 0.25], ["O", "8f", 0.0969, 0.216, 0.6215], ["O", "8f", 0.1746, 0.4242, 0.908]], "relaxed_in": "r²SCAN+U (U = 1 eV on Cr)", "starting_structure": "a calculated one from the Alexandria database"}, "values": {"magnetic_order": "ferromagnetic", "kind_of_order_is_decided_in_this_method": true, "net_moment_μB_per_formula_unit": 2.0, "magnetisation_T": 0.28, "site_moments_μB": {"Cr": 1.84, "O1": -0.17, "O2": -0.04, "O3": -0.03}, "spin_polarisation_at_fermi_level_percent": 100, "whole_band_gap_of_the_insulating_spin_eV": 2.56, "with_spin_orbit": {"sizes_of_spin_moments_μB": {"Cr": 1.84, "O": {"from": 0.03, "to": 0.17}}, "net_spin_moment_μB_per_formula_unit": 2.0}, "without_it_on_the_same_k_points": {"sizes_of_spin_moments_μB": {"Cr": 1.84, "O": {"from": 0.03, "to": 0.17}}, "net_spin_moment_μB_per_formula_unit": 2.0}, "list_of_orders": [{"order": "parallel spins", "energy_meV_per_magnetic_atom": 0}, {"order": "spins opposed in none of the Cr–Cr pairs at 3.36 Å and 1/4 at 5.27 Å", "energy_meV_per_magnetic_atom": 16.2}, {"order": "spins opposed in none of the Cr–Cr pairs at 3.36 Å and half at 5.27 Å", "energy_meV_per_magnetic_atom": 28}, {"order": "spins opposed in none of the Cr–Cr pairs at 3.36 Å and all at 5.27 Å", "energy_meV_per_magnetic_atom": 43}, {"order": "spins opposed in all of the Cr–Cr pairs at 3.36 Å and all at 5.27 Å", "energy_meV_per_magnetic_atom": 221}]}, "ground_state": {"method": "r²SCAN+U", "program": "dft", "energy_above_hull_meV_per_atom": 101}, "notes_on_the_results": {"notes": ["By their coarse meshes of k-points, the list's energies can be several meV off.", "The pairs that O bridges at over 140° are Cr–O–Cr at 3.36 Å (141°).", "This is the lowest state found from 16 collinear starts. The list's distances and energies, per Cr, are from rougher runs with fewer k-points, on the structure relaxed from parallel spins. With the two compared states relaxed and with the full k-points, the best other state of short period (spins opposed in none of the pairs at 3.36 Å and half at 5.27 Å) lies 23 meV per Cr higher. An order that turns over less often, as with two layers up and two down, or unevenly, as with one spin in four, lies closer to parallel spins, at +12.0 meV per Cr with the full k-points, but isn't counted as the best other state. The list leaves out further states, from +83 up.", "The electrons with a U may settle in several states, and this is the lowest that a search found in this cell.", "It is a half-metal, with its gap in the minority spin.", "The crystal comes out as a metal with its U, which suits insulators: a U favours moments, and an order of charges or orbitals that would open a gap can be missed."]}}